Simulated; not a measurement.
{"formula": "LaPtCuIn5", "space_group": "Imm2", "property": "optical response and colour of a metal", "method": {"name": "r²SCAN", "program": "dft", "known_error": "In our tests on 21 metals, its reflectance near 633 nm missed the measured one by 4 percentage points in the median, but by 19 to 28 in copper, TiN and AuAl₂, and in an earlier test by 38 in VN."}, "notes": ["The spectrum is that of independent particles, without local fields or spin–orbit coupling. The free electrons' damping isn't calculated, but taken as 0.1 eV. The transitions between bands are smeared by 0.1 eV, and their lifetimes, which would smooth peaks and dips, are left out.", "A reflectance is a flat surface's at normal incidence, and the colour is that of its mirror reflection in daylight. They and ε are means over polarisations. The film is free-standing and has that mean ε, and the sunlight is AM1.5G. The sphere is far smaller than the wavelength, and a value for a range is a mean over photon energy.", "r²SCAN misplaces the f levels of La, so the transitions from or to them are unreliable.", "The lowest plasmon is taken as the first energy at which ε₁ rises through zero with an ε₂ under 2, or under 5 if that zero is sharp. The strongest peak of energy loss can lie far higher. Over 8 eV ε₁ often grazes zero, so the plasmon can be many eV wide, and another zero could have counted. Its energy hasn't been tested against measurement."], "values": {"unscreened_plasma_energy_of_free_electrons_eV": 4.12, "least_unscreened_plasma_energy_over_polarisations_eV": 3.59, "polarisation_of_plasmon_and_onset": "along a", "lowest_plasmon_eV": 12.12, "interband_onset_eV": null, "reflectance_percent": {"450 nm": 62, "550 nm": 65, "633 nm": 65, "650 nm": 65}, "permittivity_at_633_nm": {"ε1": -7.6, "ε2": 29}, "interband_ε2": {"0.5 eV": 56, "0.75 eV": 47, "1 eV": 39, "1.25 eV": 50, "1.5 eV": 38, "2 eV": 28, "3 eV": 15, "5 eV": 6.2}, "plasmonic_quality_−ε1/ε2_at_633_nm": 0.26, "colour_CIELAB": {"L*": 84, "a*": 0, "b*": 2, "C*": 2}, "sunlight_absorbed_by_an_opaque_piece_percent": 35, "daylight_through_a_10_nm_film_percent": 17, "width_of_hyperbolic_range_eV": 0.0, "absorption_of_a_small_sphere_in_water_um2_per_um3": {"400 to 700 nm": 12, "700 to 1350 nm": 3.4}, "mean_interband_ε2_from_800_to_2500_nm": 45}, "structure": {"cell": {"a": 4.34, "b": 7.984, "c": 10.467}, "sites": [["La", "2a", 0, 0, 0], ["Pt", "2b", 0, 0.5, 0.2613], ["Cu", "2b", 0, 0.5, 0.7505], ["In", "2b", 0, 0.5, 1.0029], ["In", "4d", 0, 0.1895, 0.3555], ["In", "4d", 0, 0.1964, 0.6601]], "relaxed_in": "r²SCAN", "starting_structure": "a calculated one from the Open Quantum Materials Database"}, "ground_state": {"method": "r²SCAN", "program": "dft", "energy_above_hull_meV_per_atom": 61, "magnetic_order": "none"}, "notes_on_the_results": {"notes": ["The free electrons' plasma energy is 4.12 eV (4.8 along a, 3.6 along b and 3.9 along c). The plasmon is given for light polarised along a, where the crystal conducts best. That polarisation's ε₁ first rises through zero at 0.89 eV, but with an ε₂ of 33 that is too damped to count as a plasmon. The lowest zero that is sharp, or has little loss, is the plasmon at 12.12 eV.", "Up to 8 eV, the mean ε₂ of the transitions between bands has a local peak of 52 at 1.2 eV. For light polarised along a, the ε₂ of the transitions between bands is already over 1 at 0.3 eV, the lowest energy that is looked at, so no onset is given. A clear window, in which it stays under 1 just above the plasmon, is looked for only where the plasmon lies under 5 eV.", "The absorption of a small sphere of it in water has no strong, clear peak between 0.5 and 5 eV, but rises to 85 μm² per μm³ by 5 eV. The sphere's plasmon needs ε₁ near −3.5 and a small ε₂.", "From 0.65 eV to 1.01 eV, ε₁ is negative for one polarisation and positive for another, and that is the widest of several such stretches. But to count as hyperbolic it has to be larger in size than ε₂ in both, and no such range is 0.05 eV wide. Within that stretch it comes nearest at 0.84 eV, where ε is −5.7 + 35i along a, 17 + 35i along b and −17 + 57i along c."]}, "run_times": {"this_property": ["r²SCAN single point with independent-particle optics (8 atoms, 360 k-points, 127 bands, k·p interpolation between the k-points): 4.5 min on 4 vCPUs (Intel Xeon)."]}}